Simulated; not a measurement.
{"formula": "Fe2InCl8", "space_group": "Cm", "property": "refractive index and optical absorption", "method": {"name": "r²SCAN+U+rVV10 by independent particles, moved to HSE06's gap, without excitons, local fields, phonons or spin–orbit coupling", "program": "dft", "known_error": "We have no test on magnets, and in our tests on 54 other crystals with direct gaps over 1.2 eV, it missed the refractive index measured below the gap by 3% on average."}, "notes": ["In a magnet one shift for all transitions is crude, and those within an ion's own shell, which colour many such crystals, are missing. Local fields would lower the index and the absorption most for light polarised perpendicular to its chains.", "Spin–orbit coupling, which is left out, may change the gap and this spectrum.", "The onsets share the error of HSE06's gap. In our tests on 44 magnetic insulators of 3d metals, HSE06 missed the measured gap, mostly an edge of absorption, by 0.7 eV on average, and was usually too wide.", "Coordinates of k are in the reciprocal axes of the conventional cell.", "The remaining notes are on the crystal's structure and ground state.", "In our tests on five chlorides and bromides, the gap in r²SCAN with a U was up to 1.5 eV too narrow.", "r²SCAN+U+rVV10 can choose the wrong magnetic order, or give one to a crystal that really has none.", "With a U, an order of the d orbitals can distort a crystal far more than it really does."], "caution": "The crystal's structure or ground state is in some doubt; see the notes after the results.", "values": {"refractive_index_at_long_wavelengths": 1.92, "electronic_permittivity": 3.7, "refractive_index_at_589_nm": 1.93, "refractive_index_at_589_nm_by_polarisation": {"along b": 1.87, "at 39° from c": 1.94, "at 42° from a": 1.99}, "birefringence_at_long_wavelengths": 0.212, "birefringence_at_589_nm": 0.117, "abbe_number": null, "onset_of_direct_absorption_at_1_per_μm_eV": 1.36, "onset_above_band_gap_eV": 0.18, "onset_of_direct_absorption_at_10_per_μm_eV": 1.39, "direct_absorption_at_589_nm_per_μm": 0, "efficiency_of_an_ideal_solar_cell_0.5_μm_thick_by_direct_absorption_percent": 14.7}, "structure": {"cell": {"a": 13.075, "b": 7.239, "c": 6.109, "beta": 92.4}, "sites": [["Fe", "2a", 0, 0, 0], ["Fe", "2a", 0.355, 0, 0.209], ["In", "2a", 0.1772, 0, 0.614], ["Cl", "2a", 0.0149, 0, 0.3796], ["Cl", "2a", 0.3539, 0, 0.8433], ["Cl", "2a", 0.5119, 0, 0.3226], ["Cl", "2a", 0.8393, 0, 0.883], ["Cl", "4b", 0.105, 0.2361, 0.8536], ["Cl", "4b", 0.2662, 0.2327, 0.3622]], "relaxed_in": "r²SCAN+U+rVV10 (U = 2.5 eV on Fe)", "starting_structure": "a guess, made by putting other elements into a known structure and scaling its cell"}, "ground_state": {"method": "r²SCAN+U+rVV10", "program": "dft", "energy_above_hull_meV_per_atom": 109, "magnetic_order": "ferromagnetic", "kind_of_order_is_decided_in_this_method": false}, "notes_on_the_results": {"notes": ["Every transition is moved up by 0.43 eV, which makes the least direct gap 1.36 eV, as in HSE06. The band gap in HSE06 is 1.18 eV, and without phonons nothing is absorbed between the two.", "The transition across r²SCAN+U+rVV10's least direct gap, at a point near k = (0, 0.52, 0), is weak: its Kane energy 2|p|²/m is 0.02 eV, as a mean over polarisations. No transition at that point up to 3.0 eV higher has a mean Kane energy of 1 eV. But absorption is strong just above that gap, so the transition across the least direct gap doesn't describe the edge.", "The polarisations' onsets lie close together: their spread, from where one reaches 1 per μm to where all do, is 0.01 eV.", "Up to 8 eV, the mean ε₂, smoothed by 0.1 eV, has peaks of 1.6 at 3.5 eV, 2.0 at 5.0 eV, 1.7 at 6.0 eV and 2.2 at 7.8 eV.", "The mean index rises by 0.1308 from 656 to 486 nm, for an Abbe number of 7.2, which doesn't count, since the crystal absorbs at or near those wavelengths.", "Sunlight (AM1.5G) offers 40.9 mA/cm² above the band gap of 1.18 eV, of which a film 500 nm thick on a mirror, with no reflection at its front, absorbs 18.4 by direct transitions. With only the radiative loss of a perfect absorber with that gap, a film's efficiency would be 14.7%.", "The remaining notes are on the crystal's structure and ground state.", "The crystal's relaxation began in space group C2/m with 11 atoms in the primitive cell, and didn't keep that symmetry.", "The magnetic order is undecided, since an order that lay near or below parallel spins in rougher runs has no final run on this structure."]}, "run_times": {"this_property": ["HSE06 single point with band energies, 2 runs (11 atoms, 30 k-points, bands at 7 k-points, spin-polarised): 62 s to 2.8 min each on 16 vCPUs (Intel Xeon).", "PBEsol+U single point, 2 runs (11 atoms, 9 k-points, spin-polarised): 11 to 14 s each on 4 vCPUs (Intel Xeon).", "PBEsol+U search for the lowest filling of the orbitals (11 atoms, 9 k-points, spin-polarised, light settings): 60 s on 4 vCPUs (Intel Xeon).", "r²SCAN+U+rVV10 single point with independent-particle optics (11 atoms, 144 k-points, 36-point k-mesh for the optics, 118 bands, k·p interpolation between the k-points, spin-polarised): 51 s on 16 vCPUs (Intel Xeon).", "r²SCAN+U+rVV10 single point with independent-particle optics (11 atoms, 144 k-points, 1 k-point for the optics, 28 empty bands, spin-polarised): 2.0 min on 16 vCPUs (Intel Xeon).", "Together these used 1.9 vCPU-hours."]}}